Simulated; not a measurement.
{"subject": "Diffusion of one Al adatom on Ir(111) under 1.5% of biaxial compression", "series": ["Adatoms on Ir(111) under 1.5% of biaxial compression, in which the adatom changes", "Al adatoms on Ir(111), under strain, in which the biaxial strain changes"], "substrate": "The cell has Ir₆₄ and one adatom, in 10.68 × 10.68 Å at 60°, and is 22.1 Å high. It was cut from the fcc crystal (a = 3.834 Å in r²SCAN+rVV10), with close-packed rows along x, and its lowest 32 atoms are held. The clean slab was relaxed in each semilocal method, also from one random shake, which found nothing lower by over 0.02 eV. No other reconstruction was tried, whatever the real face does.", "method": {"r²SCAN+rVV10": "Plane-wave PAW in the DFT code, with a cutoff of 570 eV (the middle of a smooth one), 3 × 3 k-points centred on Γ, Gaussian smearing of 0.15 eV extrapolated to zero, and a dipole correction. Sites and saddles were run without spin, unless a test of each found a lower magnetic state. Each site and saddle is converged to 0.03 eV/Å on DFT's own forces, and each saddle's DFT curvature along its path is negative or nearly zero, unless a doubt says otherwise. Forces had an SCF tolerance of 1e-6 eV an atom, which is looser than the default. Each energy had the default, and the program's search for lower electronic states.", "PBEsol": "Converged in the same way at its own lattice constant (-0.1%), with a cutoff of 420 eV. Its points began at r²SCAN+rVV10's, and it had no search of its own for other sites or paths.", "RPBE": "Converged in the same way at its own lattice constant (+1.4%), with a cutoff of 420 eV. Its points began at r²SCAN+rVV10's, and it had no search of its own for other sites or paths.", "search": "The learned potential PET-MAD-S v1.6.0 and then PET-OMAD-S v1.0.0, corrected to this case's 11 r²SCAN+rVV10 points, proposed the structures. From 6 unlike places it found 2 sites and traced 2 paths between sites, and 4 exchanges with one surface atom, of which DFT followed the lowest if it came within about 0.6 eV of the hops. Every energy here is DFT's, but which sites a saddle joins, and the stability of each point in other directions, rest on that corrected potential. An exchange that DFT didn't follow can still end far below the adatom's lowest site.", "left_out": "The energies have no zero-point or thermal part, and no spin–orbit coupling. The cell is neutral, and the surface has no defects but those named."}, "known_errors": ["No measurement on a strained, capped, alloyed or partly covered metal was compared. Against 87 measured barriers on flat faces, mostly of metals, r²SCAN+rVV10's median error is 26% (0.08 eV), more often too high than too low, which misses our mark of 20%. Between cases that share an adatom or a substrate and differ by over 0.1 eV, it has the right order in 169 of 186 pairs, with a mean error of 47% of the mean difference. The measurements have errors too, and those of different laboratories sometimes differ severalfold. On the 67 that all three have, the median errors are 25% in r²SCAN+rVV10, 26% in PBEsol and 19% in RPBE.", "Against 26 measured adsorption energies of metal atoms, nearly all on metals, r²SCAN+rVV10's median error is 26% (0.53 eV; always guessing the measured median gives 15%), and it binds too strongly in 21. That misses our mark of 10%.", "A harder search from other starts, begun on another potential, was made for 24 random cases of this sort. It changed none of 31 barriers by over 0.03 eV, and 2 more had a value in only one of the searches. Rearranged structures are only met by chance, and it met one over 0.1 eV below the usual search's lowest in 1 of those cases. In one its lowest site was 1.6 eV (20%) higher.", "In 15 random cases on flat metals, two more layers with a finer k-mesh and more vacuum changed barriers by a mean of 0.01 eV (2% of their mean size) and at most 0.03 eV, and adsorption energies by a mean of 0.04 eV (1% or less of their mean size) and at most 0.14 eV. In 1 case the larger cell gave no barrier. In one more the two cells' lowest sites were unlike structures, 2.8 eV apart.", "In 11 random cases on flat metals, a wider cell changed barriers by a mean of 0.01 eV (3% of their mean size) and at most 0.07 eV, and adsorption energies by a mean of 0.04 eV (1% of their mean size) and at most 0.11 eV. In one more the two cells' lowest sites were unlike structures, 1.1 eV apart."], "meanings": "An adsorption energy is from the clean slab and the free atom, and is negative where the atom binds. A barrier for hopping is the highest saddle on the lowest route that was found from the adatom's lowest site to a copy of it, less that site's energy. A structure counts as rearranged, and not as a site, if an atom of the slab has left its place, or if the adatom lies over 2 Å below where it would touch the slab from above (by covalent radii).", "energies_eV": {"barrier for hopping, in the easiest direction": {"r²SCAN+rVV10": 0.218, "PBEsol": 0.206, "RPBE": 0.186}, "adsorption energy": {"r²SCAN+rVV10": -4.625, "PBEsol": -4.566, "RPBE": -3.821}}, "agreement_between_methods": ["The barrier for hopping spans 0.032 eV among these 3 methods, or 16% of their mean size.", "The adsorption energy spans 0.804 eV among these 3 methods, or 19% of their mean size.", "They agree on the sign of each energy that more than one of them gives."], "rates_per_second": {"about": "At 25, 100, 250 and 400 °C, for crossing one copy of that saddle from the site that its barrier counts from, by transition-state theory with no tunnelling or recrossing. Every method takes r²SCAN+rVV10's prefactors, which treat the adatom alone, on a held slab, as a quantum harmonic oscillator. The prefactors haven't been checked against measurements, and an error of 0.1 eV in a barrier changes a rate 49-fold at 25 °C and 5.6-fold at 400 °C.", "hopping, in the easiest direction": {"prefactor": "4.5e12, 4.4e12, 4.4e12, 4.4e12 (from vibrations of 5.5, 5.5 and 9.8 THz at the site, and 6.8 and 9.8 THz across the saddle)", "r²SCAN+rVV10": "9.2e8, 5.0e9, 3.5e10, 1.0e11", "PBEsol": "1.5e9, 7.3e9, 4.6e10, 1.3e11", "RPBE": "3.2e9, 1.4e10, 7.1e10, 1.8e11", "fastest_over_slowest": "3.5, 2.7, 2, 1.7"}}, "routes_in_r²SCAN+rVV10": {"barrier for hopping, in the easiest direction": "Routes of this height span the whole plane. On the corrected potential one of them has 2 moves, of 1.5 and 1.5 Å, and advances by (-2.7, 0.0) Å."}, "sites_and_saddles_in_r²SCAN+rVV10": {"lowest site": {"place": "an hcp hollow (above an atom of the second layer)", "nearest_neighbours_A": "3 Ir at 2.44", "height_over_the_clean_slab's_outermost_atom_A": 1.89, "most_displaced_atom_of_the_slab": "Ir, by 0.09 Å", "adatom's_Bader_charge_e": 1.45, "adatom's_Hirshfeld_moment_muB": 0.0, "change_in_the_work_function_eV": -0.56, "atoms_around_the_adatom_A": "Al 0.00 0.00 0.00; Ir -1.40 0.81 -1.83; Ir 1.40 0.81 -1.83; Ir 0.00 -1.61 -1.83; Ir 0.00 3.10 -1.89; Ir -2.69 -1.55 -1.89; Ir 2.69 -1.55 -1.89; Ir 0.00 0.00 -4.06"}, "saddle of the hop": {"energy_over_the_lowest_site_eV": 0.218, "place": "a bridge", "nearest_neighbours_A": "2 Ir at 2.39", "height_over_the_clean_slab's_outermost_atom_A": 1.98, "most_displaced_atom_of_the_slab": "Ir, by 0.08 Å", "adatom's_Bader_charge_e": 1.33, "adatom's_Hirshfeld_moment_muB": 0.32, "cell's_moment_muB": 0.51, "change_in_the_work_function_eV": -0.52, "adatom's_rough_share_of_the_motion_along_the_path": 0.97, "atoms_around_the_adatom_A": "Al 0.00 0.00 0.00; Ir -1.40 -0.04 -1.94; Ir 1.40 -0.04 -1.94; Ir 0.00 2.27 -1.94; Ir 0.00 -2.38 -1.94; Ir -2.69 2.27 -1.98; Ir 2.69 2.27 -1.98; Ir -2.68 -2.37 -1.99; Ir 2.68 -2.37 -1.99"}, "other site 1": {"energy_over_the_lowest_site_eV": 0.064, "place": "an fcc hollow (above no atom of the second layer)", "nearest_neighbours_A": "3 Ir at 2.46", "height_over_the_clean_slab's_outermost_atom_A": 1.94, "most_displaced_atom_of_the_slab": "Ir, by 0.08 Å", "adatom's_Bader_charge_e": 1.42, "adatom's_Hirshfeld_moment_muB": 0.28, "cell's_moment_muB": 0.47, "change_in_the_work_function_eV": -0.52, "atoms_around_the_adatom_A": "Al 0.00 0.00 0.00; Ir 0.00 1.58 -1.88; Ir 1.37 -0.79 -1.88; Ir -1.37 -0.79 -1.88; Ir 2.69 1.55 -1.94; Ir -2.69 1.55 -1.94; Ir 0.00 -3.11 -1.94"}}, "clean_surface": {"work_function_eV": {"r²SCAN+rVV10": 5.59, "PBEsol": 5.59, "RPBE": 5.32}, "top_layer's_d_band_centre_from_the_Fermi_level_eV": {"r²SCAN+rVV10": {"Ir": -2.44}}}, "free_atom": {"moment_muB": {"r²SCAN+rVV10": 1.0, "PBEsol": 1.0, "RPBE": 1.0}}, "run_times": ["r²SCAN+rVV10 relaxation of a bulk metal in the DFT code (1 atoms): 12 s on 8 vCPUs (AMD EPYC).", "r²SCAN+rVV10 relaxation of a clean slab (64 atoms): 509 s on 16 vCPUs (AMD EPYC).", "search for sites and paths on the learned potential PET-MAD-S v1.6.0 (65 atoms): 222 s on 8 vCPUs (AMD EPYC).", "r²SCAN+rVV10 single points that steer the search in the DFT code (65 atoms): 21 s on one H100.", "search for sites and paths on the learned potential PET-OMAD-S v1.0.0, corrected to the DFT points so far, 2 runs (65 atoms): 90 to 91 s each on 8 vCPUs (AMD EPYC).", "r²SCAN+rVV10 points that settle a minimum, and its search for lower states, in the DFT code, 2 runs (65 atoms): 49 to 64 s each on one H100.", "r²SCAN+rVV10 points that settle a saddle, and its search for lower states, in the DFT code (65 atoms): 62 s on one H100.", "r²SCAN+rVV10 single point of a clean slab, with the search for lower states, in the DFT code (64 atoms): 495 s on 16 vCPUs (AMD EPYC).", "r²SCAN+rVV10 states of a free atom in the DFT code (1 atoms): 332 s on 8 vCPUs (AMD EPYC).", "r²SCAN+rVV10 single points for the adatom's vibrations in the DFT code, 2 runs (65 atoms): 26 to 40 s each on one H100.", "PBEsol relaxation of a bulk metal in the DFT code (1 atoms): 8 s on 8 vCPUs (AMD EPYC).", "PBEsol relaxation of a clean slab, 2 runs (64 atoms): 13 to 184 s each on 16 vCPUs (AMD EPYC).", "PBEsol single point of a clean slab, with the search for lower states, in the DFT code (64 atoms): 207 s on 16 vCPUs (AMD EPYC).", "PBEsol states of a free atom in the DFT code (1 atoms): 65 s on 8 vCPUs (AMD EPYC).", "PBEsol points that settle a minimum, and its search for lower states, in the DFT code, 2 runs (65 atoms): 23 to 24 s each on one H100.", "PBEsol points that settle a saddle, and its search for lower states, in the DFT code (65 atoms): 29 s on one H100.", "RPBE relaxation of a bulk metal in the DFT code (1 atoms): 9 s on 8 vCPUs (AMD EPYC).", "RPBE relaxation of a clean slab, 2 runs (64 atoms): 23 to 199 s each on 16 vCPUs (AMD EPYC, Intel Xeon).", "RPBE single point of a clean slab, with the search for lower states, in the DFT code (64 atoms): 252 s on 16 vCPUs (Intel Xeon).", "RPBE states of a free atom in the DFT code (1 atoms): 41 s on 8 vCPUs (AMD EPYC).", "RPBE points that settle a minimum, and its search for lower states, in the DFT code, 2 runs (65 atoms): 26 to 31 s each on one H100.", "RPBE points that settle a saddle, and its search for lower states, in the DFT code (65 atoms): 28 s on one H100."]}